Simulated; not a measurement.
{"formula": "NH4PO2N2H4", "space_group": "P2_1/c", "property": "relaxed structure and formation energy", "method": {"name": "r²SCAN+rVV10", "program": "dft", "known_error": "On molecular and organic crystals with hydrogen in our tests, none with a Hubbard U, it put 14 formation energies 0.1 eV per atom below their measured enthalpies, and made volumes 5% too small, on average. Its competing phases and elements may have used any of our builds. Put on one zero, their energies agreed within 0.13 meV per atom in nine of ten, but about one magnetic run in fifty ended in another state."}, "notes": ["A learned potential took the relaxation's first steps, and DFT finished it. No distortion of lower symmetry was looked for, except any that an order of spins or orbitals brings, so the crystal may be unstable against one.", "The hull is built from a list of measured and predicted phases of these elements, in the same method. Most of those were relaxed by a learned potential and then loosely by DFT, which in a few left the potential's cell as it was.", "The formation energy leaves out zero-point energy, which matters with so much hydrogen, and in our tests those of compounds rich in N–H bonds lay 0.06 to 0.19 eV per atom below their measured enthalpies.", "The cohesive energy is relative to free atoms, and not to free molecules.", "A label such as O1 counts that element's sites, in the structure's order.", "Our list of phases has no other structure of this formula, so none was compared.", "In a crystal of molecules, the gap in r²SCAN+rVV10 was typically 35 to 45% narrower than by G₀W₀ in our tests."], "values": {"formation_energy_eV_per_atom": -0.828, "energy_above_hull_meV_per_atom": 0, "cohesive_energy_eV_per_atom": 3.85, "band_gap_eV": 5.11, "gap_is_direct": true, "least_direct_gap_eV": 5.11, "density_g_per_cm3": 1.6, "volume_Å3_per_atom": 8.37, "magnetic_order": "none", "dimensions_of_bonding": 0, "is_polar": false, "nearest_neighbours_Å": {"N–H": 1.02, "P–O": 1.51}, "neighbours": {"P": "2 O at 1.51 and 1.53 Å and 2 N at 1.66 and 1.67 Å", "O1 and O2": "1 P at 1.51 to 1.53 Å", "N1 and N3": "2 H at 1.02 Å (108 to 111° apart) and 1 P at 1.66 to 1.67 Å", "N2": "4 H (1 at 1.03 and 3 at 1.04 Å)", "H1 and H6": "1 N at 1.02 Å, facing 1 O at 2.05 to 2.20 Å (N–H···O 150 to 154°)", "H2, H3, H4 and H5": "1 N at 1.02 to 1.04 Å, facing 1 O at 1.76 to 1.96 Å (N–H···O 156 to 178°)", "H7": "1 N at 1.02 Å, facing 1 N at 2.15 Å (N–H···N 175°)", "H8": "1 N at 1.04 Å, facing 1 O at 1.69 Å (N–H···O 165°)"}, "lowest_mixture_of_other_formulas": [{"formula": "PON3H6", "space_group": "P2_1/c", "share_of_atoms": 0.471, "formation_energy_eV_per_atom": -0.69, "structure_is_from": "the Materials Project"}, {"formula": "(NH4)4P2O7", "space_group": "C2/c", "share_of_atoms": 0.414, "formation_energy_eV_per_atom": -1.087, "structure_is_from": "the Materials Project"}, {"formula": "NH3", "space_group": "P2_13", "share_of_atoms": 0.114, "formation_energy_eV_per_atom": -0.365, "structure_is_from": "the Materials Project"}], "energy_above_that_mixture_meV_per_atom": -11}, "structure": {"cell": {"a": 6.895, "b": 8.223, "c": 8.935, "beta": 112.26}, "sites": [["P", "4e", 0.2043, 0.1621, 0.4272], ["O", "4e", 0.0283, 0.7037, 0.1319], ["O", "4e", 0.3444, 0.1937, 0.9379], ["N", "4e", 0.2304, 0.0299, 0.2958], ["N", "4e", 0.2396, 0.6307, 0.4597], ["N", "4e", 0.2947, 0.0724, 0.6085], ["H", "4e", 0.1274, 0.5641, 0.7601], ["H", "4e", 0.1579, 0.6789, 0.5254], ["H", "4e", 0.1614, 0.6607, 0.3388], ["H", "4e", 0.2096, 0.5276, 0.1144], ["H", "4e", 0.2527, 0.5054, 0.469], ["H", "4e", 0.3088, 0.1472, 0.7033], ["H", "4e", 0.381, -0.0085, 0.3222], ["H", "4e", 0.3927, 0.6751, 0.5002]], "relaxed_in": "r²SCAN+rVV10", "before_relaxation": {"source": "a calculated one from the Materials Project", "space_group": "P2_1/c", "cell": {"a": 6.961, "b": 8.509, "c": 9.328, "beta": 112.27}, "sites": [["P", "4e", 0.1965, 0.1729, 0.4224], ["O", "4e", 0.0369, 0.7068, 0.1338], ["O", "4e", 0.3321, 0.1838, 0.9314], ["N", "4e", 0.2281, 0.0445, 0.2973], ["N", "4e", 0.2461, 0.6373, 0.4595], ["N", "4e", 0.2929, 0.0852, 0.5975], ["H", "4e", 0.126, 0.5473, 0.7645], ["H", "4e", 0.1671, 0.684, 0.5252], ["H", "4e", 0.1688, 0.67, 0.3436], ["H", "4e", 0.2131, 0.5149, 0.1034], ["H", "4e", 0.2509, 0.5146, 0.4628], ["H", "4e", 0.3023, 0.157, 0.6883], ["H", "4e", 0.3778, 0.005, 0.3277], ["H", "4e", 0.4021, 0.6746, 0.5003]]}}, "notes_on_the_results": {"notes": ["The strongest bonds, judged by their lengths, form separate PO₂N₂H₄ and NH₄ groups, and the shortest contact between those is O–H at 1.69 Å. Between atoms other than H it is O–N at 2.71 Å.", "The formation energy is relative to black P (measured enthalpies usually start from red P or else from white P, which lies higher), O₂ molecules, N₂ molecules and H₂ molecules.", "The relaxed crystal is itself among the listed phases, one from the Materials Project, and the Materials Project or the COD lists a sample in its space group.", "No moments survive from a start with parallel spins.", "The band gap is direct, at Γ."]}, "run_times": {"relaxation_and_ground_state": ["The learned potential PET-MAD, first guess at the structure, which DFT may not use (56 atoms): 24 s on 4 vCPUs (AMD EPYC).", "r²SCAN+rVV10 single point (56 atoms, 24 k-points, spin-polarised): 10 s on 16 vCPUs (AMD EPYC).", "r²SCAN+rVV10 relaxation, 2 runs (56 atoms): 15 s (90 k-points, 2 steps) and 23 s (24 k-points, 11 steps) on 16 vCPUs (AMD EPYC).", "r²SCAN+rVV10 single point with band energies, 2 runs (56 atoms, 24 k-points): 8 s (bands at 13 k-points) and 14 s (bands at 75 k-points) on 16 vCPUs (AMD EPYC).", "Together these used 20 vCPU-minutes."]}}